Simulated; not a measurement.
{"formula": "Mg2Cd3TeS4", "space_group": "I-4m2", "property": "point defect", "of": {"defect": "Li on Cd's site", "site": ["Cd", "2a", 0, 0, 0]}, "method": {"name": "HSE06 supercell at one k-point, with the atoms held where r²SCAN+rVV10 left them after a search in PBEsol, and corrected for its size", "program": "VASP 6.6.1, with our DFT code for the band gap and the permittivities, and pydefect 0.10.1 for the correction"}, "notes": ["Charges from +1 to −1 were calculated, in a supercell of 90 atoms whose images lie 12.6 Å apart. There, at one mean-value k-point, away from Γ, VASP relaxed eleven defect structures with PBEsol, and then, with r²SCAN+rVV10, the best at each charge that the defect held. A relaxation stops, often at its first step in the second functional, once it is predicted to gain under 4 meV more in the first or 8 meV in the second, and that gain is counted. One that runs out of steps may have up to 50 meV left. The size correction (after Kumagai and Oba) uses a static permittivity of 8.2 to 8.3 by axis. Of two sites it is on the one that is lowest at a charge of −1, by 0.03 eV in PBEsol. Its other charges were started only there, and on another site its levels may differ.", "The remaining notes are on the crystal's structure and ground state.", "The gap in r²SCAN+rVV10 is typically 20 to 30% too narrow, by our tests."], "caution": "Some of these results are doubtful; see the notes after them.", "values": {"stable_charges": null, "transition_levels": null}, "structure": {"cell": {"a": 4.211, "c": 28.906}, "sites": [["Mg", "4e", 0, 0, 0.4066], ["Cd", "2a", 0, 0, 0], ["Cd", "4e", 0, 0, 0.1875], ["Te", "2c", 0, 0.5, 0.25], ["S", "4f", 0, 0.5, 0.0495], ["S", "4f", 0, 0.5, 0.6375]], "relaxed_in": "r²SCAN+rVV10", "starting_structure": "a calculated one, made by putting other elements into a structure from the Materials Project or the Crystallography Open Database and relaxing it with the learned potential PET-OMat"}, "ground_state": {"method": "r²SCAN+rVV10", "program": "our DFT code", "energy_above_hull_meV_per_atom": 51, "magnetic_order": "none"}, "notes_on_the_results": {"notes": ["VASP then ran HSE06 on two of the defect's structures and on the perfect cell, with the atoms held. Those are the states that were stable in r²SCAN or might become so, and the hybrid hasn't tested any other charge. The valence-band top is the perfect cell's highest level, moved by r²SCAN's step from its k-point to the true top, and the gap of 1.8 eV is HSE06's by our DFT code. These values leave out spin–orbit coupling, which narrows the ground state's gap by 0.09 eV.", "Its levels in HSE06 aren't settled, since not every run finished soundly.", "Counting from the valence-band top, the study from r²SCAN+rVV10's energies, in the same gap, has (0/−1) shallow, about 0.11 eV from the valence-band top by a hydrogen-like model.", "These further numbers aren't settled. HSE06 has only a state at a charge of −1, and so no level."], "on_the_method": {"known_error": "Only two deep acceptors' levels were checked, which were 0.06 and 0.13 eV deeper than measured."}}, "run_times": {"this_property": ["Our DFT code, r²SCAN single point, 2 runs (10 atoms): 8 s (49 k-points) and 33 s (243 k-points) on 4 vCPUs (Intel Xeon).", "Our DFT code, r²SCAN single point with band energies, 2 runs (10 atoms, 49 k-points): 5 s (bands at 8 k-points) and 15 s (bands at 34 k-points) on 4 vCPUs (AMD EPYC).", "Our DFT code, HSE06 single point with band energies (10 atoms, 81 k-points, bands at 1 k-point): 97 s on 16 vCPUs (AMD EPYC).", "Our DFT code, r²SCAN single point with band energies (10 atoms, 81 k-points, bands at 4 k-points): 11 s on 4 vCPUs (AMD EPYC).", "Our DFT code, r²SCAN DFPT Γ-point phonons, permittivity and Born charges with their ground state (10 atoms, 81 k-points, 200-point k-mesh for the density and further k-points of its own for the field's response): 67 s on 16 vCPUs (AMD EPYC).", "pydefect, finite-size charge corrections, 12 runs: 2 to 3 s each on 4 vCPUs (AMD EPYC), summing to 28 s.", "Its runs, timed or not, include those on the perfect crystal, and the semilocal search for the defect's structures."]}}